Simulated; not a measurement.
{"formula": "CuV2Te4", "space_group": "Fd-3m", "property": "electric field gradients and quadrupole couplings", "method": {"name": "r²SCAN+rVV10", "program": "dft", "known_error": "In our tests on 74 crystals, none a known magnet or with a U, 83 quadrupole couplings lay typically 10% from the measured ones, but small ones can be far off, and in four salts with nearly degenerate d orbitals Fe's Mössbauer splittings were mostly 1.6 to 3 times too large."}, "notes": ["The gradients are for atoms at rest. Vzz is the tensor's principal value of largest size. A coupling is the size of eQVzz/h, for the isotope's tabulated quadrupole moment Q (Stone, IAEA, INDC(NDS)-0833, 2021).", "Spin–orbit coupling is left out, which can move the gradients at and beside Te. In our tests it moved some heavy elements' by next to nothing, and Bi's in Bi₂Se₃ by over half.", "The gradients are those of the magnetic state, whose order, uneven filling of the orbitals or slight distortion can give a site a gradient or an asymmetry that the structure's symmetry forbids. Where it makes a site's atoms differ, the largest is given. An NQR line leaves out the hyperfine field of that order, which would split it.", "The remaining notes are on the crystal's structure and ground state.", "r²SCAN+rVV10 can give a metal moments that are too large, or that the real one lacks, and can choose the wrong order."], "caution": "Some of these results are doubtful; see the notes after them.", "structure": {"origin_choice": 2, "cell": {"a": 11.178}, "sites": [["Cu", "8a", 0.125, 0.125, 0.125], ["V", "16d", 0.5, 0.5, 0.5], ["Te", "32e", 0.2547, 0.2547, 0.2547]], "relaxed_in": "r²SCAN+rVV10", "starting_structure": "a guess, made by putting other elements into another crystal's structure, and relaxing or resizing it with learned potentials"}, "values": {"sites": {"Cu": {"Vzz_1e21_V_per_m2": -0.33, "asymmetry": 0.0, "isotope": "63Cu", "quadrupole_coupling_size_MHz": 1.75, "highest_NQR_line_MHz": 0.873}, "V": {"Vzz_1e21_V_per_m2": -3.99, "asymmetry": 0.88, "Vzz_axis": "towards a neighbouring Te", "isotope": "51V", "quadrupole_coupling_size_MHz": 5.02, "highest_NQR_line_MHz": 0.986}, "Te": {"Vzz_1e21_V_per_m2": -3.97, "asymmetry": 0.05}}}, "ground_state": {"method": "r²SCAN+rVV10", "program": "dft", "energy_above_hull_meV_per_atom": 63, "magnetic_order": "ferromagnetic"}, "notes_on_the_results": {"notes": ["By Löwdin's projections, V's d orbitals hold 3.81 electrons, and dxy + dx²−y² − (dxz + dyz)/2 − dz² is −0.29, with z along the axis of Vzz. These counts move charge from anions to cations, so they compare only between sites with like neighbours, and to about 0.03 electron. A positive imbalance makes Vzz more positive, but uneven p orbitals, which aren't counted, often outweigh it.", "At Cu and Te, a coarser mesh of k-points may change the gradient by up to a quarter, or by 0.04 × 10²¹ V/m² where it is small.", "Where the asymmetry is near 1, Vzz's sign and axis say little.", "The remaining notes are on the crystal's structure and ground state.", "A distortion to a lower symmetry strains the crystal by up to 2.3% and shifts atoms by up to 0.06 Å, which is averaged out in the structure that is given."]}, "run_times": {"this_property": ["r²SCAN+rVV10 single point with electric field gradients, 2 runs (14 atoms, spin-polarised): 64 s (245 k-points) and 78 s (8×8×8 k-mesh) on 16 vCPUs (Intel Xeon).", "r²SCAN+rVV10 single point (14 atoms, 245 k-points, spin-polarised): 66 s on 16 vCPUs (Intel Xeon).", "Together these used 55 vCPU-minutes."]}}